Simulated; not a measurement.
{"formula": "Lu2Mo3O12", "space_group": "P-42_1m", "property": "spin–orbit splittings at the band edges", "method": {"name": "r²SCAN with spin–orbit coupling", "program": "dft", "known_error": "In our tests on 11 semiconductors with no atom heavier than tellurium, r²SCAN's split-off energies were typically 5% under the measured ones (in Carrier and Wei, arXiv:cond-mat/0403409), while its gaps are usually too narrow, and its spin splittings have had only one test against measurement (Sakano et al., arXiv:1205.3005)."}, "notes": ["The bands, and so the gap, were made self-consistent with spin–orbit coupling, with no atom moved.", "r²SCAN puts lutetium's filled 4f level too high, so it may form the valence top here or mix into it, where a real crystal's doesn't.", "Coordinates of k are in the reciprocal axes of the conventional cell.", "The remaining notes are on the crystal's structure and ground state.", "In a wide-gap oxide of Ti, V, Nb, Ta, Mo or W, the gap in r²SCAN is typically 0 to 15% below the measured edge of absorption, by our tests."], "values": {"r²SCAN_gap_without_the_coupling_eV": 3.92, "r²SCAN_gap_with_the_coupling_eV": 3.89, "valence_top_at": "near k = (0.29, 0.25, 0.5)", "conduction_bottom_at": "Γ", "valence_spin_splitting_meV": 17, "conduction_spin_splitting_meV": 0, "conduction_spin_splitting_coefficient_α_eV_Å": "under 0.05"}, "structure": {"cell": {"a": 7.267, "c": 10.44}, "sites": [["Lu", "4e", 0.1851, 0.6851, 0.2613], ["Mo", "2a", 0, 0, 0], ["Mo", "4e", 0.2058, 0.7058, 0.6443], ["O", "4e", 0.1932, 0.6932, 0.4768], ["O", "4e", 0.3746, 0.8746, 0.691], ["O", "8f", 0.0082, 0.2244, 0.7046], ["O", "8f", 0.0404, 0.8069, 0.098]], "relaxed_in": "r²SCAN", "starting_structure": "a guess, made by putting other elements into another crystal's structure, and relaxing or resizing it with learned potentials"}, "ground_state": {"method": "r²SCAN", "program": "dft", "energy_above_hull_meV_per_atom": 13, "magnetic_order": "none"}, "notes_on_the_results": {"notes": ["Without the coupling, neither edge is a threefold level that lies clear of the other bands, so no split-off energy is given.", "Spins at the valence edge: the band's two branches lie 17 meV apart. The edge is a valley away from the k-points at which time reversal makes them meet, so it has no linear coefficient.", "Spins at the conduction edge: the band's two branches lie within 1 meV of each other. Near Γ they have no splitting that is linear in k, or one with a coefficient under 0.05 eV Å.", "The remaining notes are on the crystal's structure and ground state.", "The crystal lies 13 meV per atom above another structure of this formula, one from the Materials Project in space group Pbcn."]}, "run_times": {"this_property": ["r²SCAN+SOC single point with band energies (34 atoms, 36 k-points, with a search for the band edges over many further k-points): 2.9 min on 16 vCPUs (AMD EPYC)."]}}